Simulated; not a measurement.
{"formula": "La4SbTe2Se", "space_group": "P2/m", "property": "phonon spectrum", "method": {"name": "harmonic phonons by finite displacements in r²SCAN+rVV10", "program": "The DFT code for the forces and phonopy 4.13 for the interpolation, with our own scripts for the force constants and sums", "known_error": "In our tests on crystals that r²SCAN makes metals without moments, the entropy at 298 K was typically 2% from the measured one and at worst 13% too low (13 crystals), the highest optical frequency at Γ, without any longitudinal shift, typically 4% and at worst 14% (14), and the zone's boundary wasn't tested."}, "notes": ["The force constants are from frozen waves at 8 distinct wavevectors, on a superlattice that is at least 9 Å across.", "The electrons are smeared by 0.15 eV, which weakens any anomaly that comes from the Fermi surface.", "On a superlattice under 10 Å across the displacements may be off by 5% or more, since it has few of the long waves on which they rest.", "The sums over the modes are given whether or not the crystal survives to each temperature, and leave out anharmonicity, thermal expansion and the electrons' part.", "The k-points can move a metal's low modes far: in our tests a denser mesh raised one by half in one metal, and made a large imaginary one real in another.", "An instability that the Fermi surface causes between the calculated wavevectors could be missed, as could a weak one to a uniform strain.", "The Debye temperature is that of a Debye spectrum with the same mean frequency, and can lie far from the usual one, which rests on the sound waves.", "The dispersion's lines are in the reciprocal axes of the conventional cell, and run from Γ up to the wave that doubles the primitive cell. A point with * is interpolated, which is least sure for the lowest branches, and can make a real mode imaginary. On a superlattice under 10 Å across, a low mode with * can be off by half or more, as one was in our test of HfVGe.", "Wavevectors q are in the reciprocal axes of the conventional cell.", "The values leave out spin–orbit coupling."], "values": {"has_imaginary_modes": false, "highest_frequency_cm-1": 165, "optical_frequencies_at_gamma_cm-1": [56, 57, 60, 88, 90, 101, 108, 110, 110, 114, 115, 117, 120, 127, 130, 151, 154, 156, 161, 164, 165], "frequencies_at_zone_boundary_cm-1": {"q = (1/2, 0, 1/2)": [37, 38, 38, 38, 50, 52, 84, 88, 97, 103, 103, 114, 114, 118, 120, 121, 122, 132, 152, 154, 156, 159, 160, 162], "q = (0, 1/2, 0)": [49, 52, 60, 60, 61, 66, 84, 86, 87, 105, 107, 115, 115, 116, 118, 119, 129, 130, 147, 152, 153, 154, 158, 160], "q = (1/2, 1/2, 1/2)": [54, 56, 56, 58, 58, 65, 85, 90, 90, 108, 110, 113, 114, 116, 116, 120, 125, 131, 148, 153, 153, 156, 159, 160], "q = (0, 0, 1/2)": [56, 57, 62, 62, 71, 73, 75, 76, 77, 79, 82, 84, 118, 122, 126, 139, 140, 147, 149, 152, 153, 154, 161, 161], "q = (1/2, 0, 0)": [59, 60, 60, 60, 69, 73, 75, 77, 78, 79, 79, 85, 118, 121, 126, 140, 140, 145, 150, 153, 155, 156, 157, 161], "q = (1/2, 1/2, 0)": [67, 69, 72, 73, 76, 78, 79, 80, 81, 83, 84, 84, 118, 119, 121, 137, 141, 147, 148, 149, 153, 153, 154, 156], "q = (0, 1/2, 1/2)": [69, 69, 72, 73, 73, 75, 80, 81, 81, 83, 85, 86, 118, 119, 120, 140, 141, 144, 148, 149, 153, 154, 154, 156]}, "dispersion_cm-1": {"(ζ, 0, 0)": {"ζ = 0": [0, 0, 0, 56, 57, 60, 88, 90, 101, 108, 110, 110, 114, 115, 117, 120, 127, 130, 151, 155, 156, 161, 164, 165], "ζ = 1/8*": [16, 16, 20, 58, 58, 62, 86, 87, 98, 102, 105, 109, 112, 118, 121, 125, 129, 133, 150, 154, 156, 161, 163, 164], "ζ = 1/4*": [32, 32, 40, 62, 63, 66, 80, 81, 93, 93, 96, 101, 115, 120, 124, 132, 134, 138, 150, 154, 156, 159, 162, 162], "ζ = 3/8*": [46, 47, 57, 68, 68, 71, 71, 73, 84, 85, 87, 91, 117, 121, 126, 137, 138, 143, 150, 154, 155, 156, 159, 161], "ζ = 1/2": [59, 60, 60, 60, 69, 73, 75, 77, 78, 79, 79, 85, 118, 121, 126, 140, 140, 145, 150, 153, 155, 156, 157, 161]}, "(0, ζ, 0)": {"ζ = 0": [0, 0, 0, 56, 57, 60, 88, 90, 101, 108, 110, 110, 114, 115, 117, 120, 127, 130, 151, 155, 156, 161, 164, 165], "ζ = 1/8*": [16, 29, 35, 60, 62, 62, 85, 87, 95, 97, 99, 111, 115, 116, 118, 127, 132, 136, 150, 154, 156, 159, 162, 164], "ζ = 1/4*": [30, 56, 59, 63, 74, 75, 78, 79, 81, 81, 90, 110, 117, 119, 120, 125, 142, 143, 148, 153, 154, 155, 156, 161], "ζ = 3/8*": [42, 56, 65, 66, 66, 70, 78, 79, 86, 93, 99, 110, 116, 118, 119, 121, 137, 138, 147, 151, 154, 154, 156, 160], "ζ = 1/2": [49, 52, 60, 60, 61, 66, 84, 86, 87, 105, 107, 115, 115, 116, 118, 119, 129, 130, 147, 152, 153, 154, 158, 160]}, "(0, 0, ζ)": {"ζ = 0": [0, 0, 0, 56, 57, 60, 88, 90, 101, 108, 110, 110, 114, 115, 117, 120, 127, 130, 151, 155, 156, 161, 164, 165], "ζ = 1/8*": [16, 16, 20, 59, 59, 61, 86, 87, 98, 102, 105, 110, 112, 117, 120, 124, 129, 133, 151, 154, 156, 160, 163, 165], "ζ = 1/4*": [31, 31, 39, 63, 64, 65, 80, 81, 93, 93, 96, 102, 115, 120, 123, 132, 133, 138, 150, 154, 155, 158, 162, 163], "ζ = 3/8*": [45, 46, 57, 68, 68, 72, 72, 73, 84, 85, 88, 92, 117, 121, 125, 137, 138, 143, 150, 153, 154, 155, 162, 162], "ζ = 1/2": [56, 57, 62, 62, 71, 73, 75, 76, 77, 79, 82, 84, 118, 122, 126, 139, 140, 147, 149, 152, 153, 154, 161, 161]}}, "density_of_states": {"bin_width_cm-1": 10, "percent_of_modes": [0, 0, 1, 1, 2, 7, 11, 7, 9, 6, 4, 11, 7, 5, 6, 18, 4]}, "mean_frequency_cm-1": 107, "mean_frequency_by_element_cm-1": {"La": 98, "Sb": 122, "Te": 105, "Se": 135}, "debye_temperature_of_the_mean_frequency_K": 206, "widest_gap_cm-1": 0, "zero_point_energy_meV_per_atom": 20.0, "vibrational_free_energy_meV_per_atom": {"50 K": 19, "100 K": 12, "200 K": -16, "298 K": -55, "600 K": -221, "1000 K": -501}, "vibrational_entropy_J_per_K_mol_atoms": {"50 K": 6.9, "100 K": 18.5, "200 K": 33.9, "298 K": 43.5, "600 K": 60.7, "1000 K": 73.4}, "isochoric_heat_capacity_J_per_K_mol_atoms": {"50 K": 12.4, "100 K": 20.3, "200 K": 23.6, "298 K": 24.3, "600 K": 24.8, "1000 K": 24.9}, "isochoric_specific_heat_at_298_K_J_per_g_K": 0.192, "mean_on_site_force_constant_N_per_m": {"La": 89, "Sb": 118, "Te": 91, "Se": 91}, "rms_displacement_along_one_axis_at_298_K_Å": {"La": 0.095, "Sb": 0.088, "Te": 0.092, "Se": 0.094}, "rms_displacement_along_one_axis_at_0_K_Å": {"La": 0.038, "Sb": 0.037, "Te": 0.038, "Se": 0.043}, "rms_displacement_by_axis_at_298_K_Å": {"La": {"a": 0.096, "b": 0.095, "c": 0.095}, "Sb": {"a": 0.087, "b": 0.086, "c": 0.09}, "Te": {"a": 0.094, "b": 0.093, "c": 0.09}, "Se": {"a": 0.092, "b": 0.094, "c": 0.096}}}, "structure": {"cell": {"a": 7.79, "b": 4.501, "c": 7.883, "beta": 109.26}, "sites": [["La", "2m", 0.2646, 0, 0.7697], ["La", "2n", 0.2536, 0.5, 0.2368], ["Sb", "1a", 0, 0, 0], ["Te", "1f", 0, 0.5, 0.5], ["Te", "1g", 0.5, 0, 0.5], ["Se", "1e", 0.5, 0.5, 0]], "relaxed_in": "r²SCAN+rVV10", "starting_structure": "a calculated one from the Alexandria database"}, "ground_state": {"method": "r²SCAN+rVV10", "program": "dft", "energy_above_hull_meV_per_atom": 14, "magnetic_order": "none"}, "notes_on_the_results": {"notes": ["The zone's boundary is listed only where a wave doubles the cell. The softest mode there has 50% of its kinetic energy on La, 26% on Te and 24% on Sb.", "The spectrum has no gap wider than 6 cm⁻¹."]}, "run_times": {"this_property": ["r²SCAN+rVV10 single point, 77 runs: from 36 s (8 atoms, 384 k-points) to 5.2 min (16 atoms, 192 k-points) on 16 vCPUs, summing to 3.5 h.", "phonopy, phonon spectrum and thermal properties from given force constants (8 atoms): 2 s on 4 vCPUs (Intel Xeon).", "phonopy, phonon density of states from given force constants (8 atoms): 2 s on 4 vCPUs (Intel Xeon).", "phonopy, phonon dispersion from given force constants (8 atoms): 1 s on 4 vCPUs (Intel Xeon).", "Together these used 55 vCPU-hours."]}}